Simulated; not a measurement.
{"formula": "Au5In2Sb2", "space_group": "P-3m1", "property": "relaxed structure and formation energy", "method": {"name": "r²SCAN", "program": "dft", "known_error": "On compounds other than oxides and halides in our tests, it missed measured formation enthalpies by 0.06 eV per atom and volumes by 1.6% on average. Its competing phases and elements may have used any of our builds. Put on one zero, their energies agreed within 0.13 meV per atom in nine of ten, but about one magnetic run in fifty ended in another state."}, "notes": ["A learned potential took the relaxation's first steps, and DFT finished it. No distortion of lower symmetry was looked for, except any that an order of spins or orbitals brings, so the crystal may be unstable against one.", "The values with spin–orbit coupling rest on a further run, with no atom moved. All the others leave it out.", "The hull is built from a list of measured and predicted phases of these elements, in the same method. Most of those were relaxed by a learned potential and then loosely by DFT, which in a few left the potential's cell as it was.", "In our tests the cohesive energies of 22 transition metals missed by 0.4 eV per atom on average, and a compound carries its elements' errors in proportion.", "The states at the Fermi level are averaged over about 0.1 eV.", "A label such as Au1 counts that element's sites, in the structure's order.", "The formation energy is relative to fcc Au, tetragonal In and rhombohedral Sb.", "Our list of phases has no other structure of this formula, so none was compared."], "structure": {"cell": {"a": 4, "c": 14.698}, "sites": [["Au", "1a", 0, 0, 0], ["Au", "2d", "1/3", "2/3", 0.2268], ["Au", "2d", "1/3", "2/3", 0.5527], ["In", "2c", 0, 0, 0.34], ["Sb", "2d", "1/3", "2/3", 0.888]], "relaxed_in": "r²SCAN", "before_relaxation": {"source": "a calculated one from the Alexandria database", "space_group": "P-3m1", "cell": {"a": 4.078, "c": 14.593}, "sites": [["Au", "1a", 0, 0, 0], ["Au", "2d", "1/3", "2/3", 0.226], ["Au", "2d", "1/3", "2/3", 0.5525], ["In", "2c", 0, 0, 0.3405], ["Sb", "2d", "1/3", "2/3", 0.887]]}}, "values": {"formation_energy_eV_per_atom": -0.089, "energy_above_hull_meV_per_atom": 60, "cohesive_energy_eV_per_atom": 3.09, "band_gap_eV": 0.0, "states_at_fermi_level_per_eV_per_atom": 0.38, "unenhanced_sommerfeld_coefficient_mJ_per_K2_per_mol_of_atoms": 0.9, "density_g_per_cm3": 11.89, "volume_Å3_per_atom": 22.63, "magnetic_order": "none", "formation_energy_with_spin_orbit_eV_per_atom": -0.084, "band_gap_with_spin_orbit_eV": 0.0, "states_at_fermi_level_with_spin_orbit_per_eV_per_atom": 0.4, "dimensions_of_bonding": 3, "is_polar": false, "nearest_neighbours_Å": {"Au–Au": 2.78, "Au–In": 2.8, "Au–Sb": 2.84}, "neighbours": {"Au1": "6 Sb at 2.84 Å [octahedron]", "Au2": "3 In at 2.85 Å and 3 Sb at 2.86 Å", "Au3": "3 Au at 2.78 Å and 3 In at 2.80 Å", "In": "6 Au (3 at 2.80 and 3 at 2.85 Å) [octahedron]", "Sb": "6 Au (3 at 2.84 and 3 at 2.86 Å) [octahedron]"}, "shortest_distances_of_other_pairs_Å": {"In–In": 4.0, "Sb–Sb": 4.0}, "lowest_mixture_of_other_formulas": [{"formula": "Au2InSb", "space_group": "P-6m2", "share_of_atoms": 0.889, "formation_energy_eV_per_atom": -0.167, "structure_is_by_analogy": true}, {"formula": "Au", "share_of_atoms": 0.111}], "energy_above_that_mixture_meV_per_atom": 60}, "notes_on_the_results": {"notes": ["No lower state came from starting with parallel or opposed spins."]}, "run_times": {"relaxation_and_ground_state": ["The learned potential PET-MAD, first guess at the structure, which DFT may not use (9 atoms): 14 s on 4 vCPUs (AMD EPYC).", "r²SCAN single point, 9 runs (9 atoms): from 10 s (225 k-points, light settings) to 31 s (576 k-points) on 4 vCPUs (Intel Xeon), summing to 2.8 min.", "r²SCAN single point, 3 runs (18 atoms, spin-polarised, light settings): from 20 s to 47 s (both of those: 144 k-points) on 16 vCPUs (Intel Xeon), summing to 99 s.", "r²SCAN relaxation, 2 runs (9 atoms, 6 steps): 10 s (225 k-points) and 28 s (576 k-points) on 16 vCPUs (Intel Xeon).", "r²SCAN single point with band energies (9 atoms, 300 k-points, bands at 178 k-points): 22 s on 16 vCPUs (Intel Xeon).", "r²SCAN single point with density of states (9 atoms, 144 k-points, 1,152-point k-mesh for the density of states): 19 s on 16 vCPUs (Intel Xeon).", "r²SCAN+SOC single point with density of states (9 atoms, 144 k-points, 1,152-point k-mesh for the density of states): 33 s on 16 vCPUs (Intel Xeon).", "Together these used 68 vCPU-minutes."]}}